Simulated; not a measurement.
{"material": "amorphous SiO₂/largely crystalline HfO₂ with an oxide layer of 50% Ce and 50% Ge", "family": "dipole layers between amorphous silica and largely crystalline hafnia", "design": {"dopant": "Ge", "codopant": "Ce", "share": 50}, "added_cations_1e14_per_cm2": {"Ce": 3.63, "Ge": 3.63}, "method": "Learned potentials made this structure. NEP89 quenched the two films, and PET-MAD relaxed them, and then, with every mass set to 25 u, melted the middle of the stack at 5000 K, held it at 3200 K for 4.5 ps, cooled it to 1400 K in 9 ps and then to 100 K, and relaxed it. r²SCAN at 500 eV (PAW, Γ point, dipole correction) then relaxed it for up to 12 steps, towards 0.12 eV/Å. Atoms tagged 0 stayed where the potentials put them, and those tagged 2 moved as one body. The undoped stacks' and crystalline oxides' values were calculated beforehand in the DFT code, with the same PAW files. A threshold shift is the vacuum step of a blank, which is the same stack with a layer of HfO₂, less this stack's.", "check_against_measurements": "This method missed its check: for six elements, differences between mean shifts were 0.32 V off, where 0.25 was allowed and predicting no change gives 0.44. That supports a large change's direction, and not its size. The other quantities are unchecked. No measured shift was compared for Ce. No measured shift was compared for Ge.", "limits": "There is no silicon channel, gate metal or fixed charge, and the layer was put at the interface by hand. The potentials have no explicit long-range electrostatics. PET-MAD's energies favour large dipoles more than r²SCAN's do, so it probably exaggerates differences between layers. The slab's free faces can set its gap. The melt's height is fixed by an assumed volume for each oxide, which the added thickness mostly repeats.", "note": "This is one small glass. Its step scatters from glass to glass by 0.6 to 1.2 V, depending on the layer, so only the mean of many is a prediction. A state's shares are as the DFT code divides it among the atoms, and another division would give other shares.", "zero_of_the_shifts": "The blank only adds HfO₂ to HfO₂, which should shift nothing, yet its vacuum step lies 0.26 ± 0.05 V from that of the stack with no layer, for an unknown cause. So the zero of these shifts is unsure by about that much, and those from the blank were mostly more negative than the measured ones.", "threshold_shift_of_all_cells_V": {"mean": -0.392, "standard_error": 0.061, "cells": 122, "mean_from_the_stack_with_no_layer": -0.126}, "r2SCAN": {"vacuum_step_hafnia_less_silica_eV": -0.33, "slab_gap_eV": 0.93, "highest_filled_state_shares": {"O": 0.94, "Si": 0.0, "Hf": 0.05, "Ce": 0.0, "Ge": 0.0}, "lowest_empty_state_shares": {"O": 0.04, "Si": 0.0, "Hf": 0.0, "Ce": 0.96, "Ge": 0.0}, "threshold_shift_V": -1.345, "largest_force_left_eV_per_angstrom": 0.709, "dopants": {"Ce": {"effective_coordination_number": 4.62, "oxygen_bond_angstrom": 2.197, "share_of_its_oxygens_on_Si": 0.5, "share_of_its_oxygens_on_Hf": 0.3}, "Ge": {"effective_coordination_number": 4.21, "oxygen_bond_angstrom": 1.775, "share_of_its_oxygens_on_Si": 0.24, "share_of_its_oxygens_on_Hf": 0.59}}, "Si_O_Si_bridges": 40, "oxygens_on_one_Si": 16, "O_O_bonds": 0}, "structure_from_the_learned_potentials": {"cell_angstrom": [10.5, 10.5, 30.0], "elements": "O O O Si O O O Si Si Si O O O O Si O O O O O O O O O O Si Si O O O Si Si O Si O O Si O O O Si Si Si O Si O O Si O O O O O O O O Si O Si O O Si Si O Si O Si Si O Si O O O Hf O O Hf O O Hf O O O Hf O O Hf Hf Hf O O Hf Hf O O O Hf Hf O O O O O O O Hf O Hf Hf Hf O O O O O O O Hf O O Hf O O Hf O Hf O O O Hf Hf O Hf O O O O O O O O Hf Hf O O O O O Ce O Ce Ge O Ge Ce O O O O Ge Ge O O O O O Ce O", "tags": "100111011010110110000010100110101110001000001010011100100010110000110111221221111112122221112211212222122111121212221111221121111111212112222121111111111111111111111111", "positions_angstrom": [[6.717, 6.044, 12.31], [8.244, 7.063, 5.496], [1.873, 1.411, 7.315], [4.668, 1.399, 10.467], [0.867, 2.871, 10.631], [2.198, 6.202, 10.504], [1.326, 9.439, 7.584], [6.313, 6.39, 10.764], [9.929, 2.726, 9.983], [7.905, 9.722, 8.791], [0.464, 1.874, 18.151], [9.821, 8.393, 6.774], [5.8, 7.942, 10.728], [2.052, 2.536, 14.437], [4.308, 3.884, 6.704], [5.539, 2.783, 10.521], [3.294, 3.811, 11.028], [9.495, 9.501, 9.121], [7.973, 9.884, 5.58], [5.726, 4.216, 5.981], [7.394, 2.097, 5.848], [3.8, 10.243, 7.809], [9.745, 1.376, 13.574], [7.485, 3.846, 7.897], [5.086, 5.462, 10.384], [7.238, 3.66, 6.284], [0.405, 1.994, 7.064], [1.018, 0.387, 11.765], [7.482, 6.01, 9.664], [1.698, 5.361, 8.051], [2.857, 8.124, 13.809], [2.68, 9.256, 8.432], [9.084, 3.83, 13.103], [2.482, 10.284, 11.503], [8.968, 1.966, 11.133], [7.784, 0.582, 7.91], [1.443, 4.853, 6.52], [3.001, 4.612, 6.01], [9.131, 6.484, 13.499], [8.394, 4.509, 5.506], [8.338, 4.94, 8.755], [3.43, 1.327, 7.705], [1.965, 6.646, 8.99], [0.536, 7.417, 9.047], [6.266, 9.401, 11.337], [4.382, 4.26, 8.308], [9.279, 4.188, 9.8], [0.031, 8.687, 8.177], [7.431, 8.528, 7.753], [2.498, 9.644, 10.008], [9.819, 8.916, 17.518], [7.689, 8.583, 12.343], [0.649, 3.451, 6.427], [0.347, 5.81, 5.717], [7.571, 9.853, 10.359], [4.195, 2.248, 6.617], [9.213, 5.822, 6.032], [9.158, 5.789, 7.659], [9.928, 5.114, 13.611], [9.852, 1.128, 6.184], [2.873, 9.306, 12.69], [5.322, 3.799, 16.233], [8.248, 0.815, 6.356], [3.086, 7.684, 8.371], [8.273, 8.459, 6.337], [10.147, 2.132, 8.46], [1.419, 6.514, 11.89], [4.52, 4.024, 9.967], [3.798, 1.894, 9.177], [8.662, 2.311, 12.753], [0.074, 4.929, 15.073], [5.31, 10.452, 10.351], [9.284, 1.088, 22.228], [5.361, 9.924, 22.929], [5.03, 6.275, 20.176], [4.087, 2.782, 24.127], [5.56, 6.245, 22.617], [10.306, 10.072, 20.142], [9.593, 7.962, 21.697], [1.146, 3.974, 19.203], [4.734, 5.156, 15.516], [8.33, 1.427, 19.408], [2.669, 5.331, 19.477], [2.98, 7.807, 23.873], [7.101, 9.341, 18.486], [1.192, 4.458, 22.434], [5.454, 2.712, 22.586], [7.914, 1.045, 23.765], [0.523, 6.454, 22.416], [0.528, 0.304, 15.913], [6.464, 6.964, 17.512], [7.919, 8.51, 16.838], [2.74, 4.461, 23.736], [3.541, 9.762, 24.322], [9.028, 3.971, 21.946], [7.308, 6.827, 21.536], [0.122, 2.656, 22.693], [6.564, 0.786, 19.969], [6.16, 8.193, 23.418], [7.009, 6.032, 24.114], [3.946, 4.365, 22.091], [6.475, 4.43, 22.21], [1.424, 4.2, 17.157], [8.874, 9.566, 23.727], [1.286, 8.402, 22.964], [5.021, 7.066, 15.918], [4.873, 2.349, 15.604], [1.308, 9.009, 16.809], [8.39, 5.331, 20.556], [8.135, 7.666, 23.288], [10.381, 5.638, 20.336], [9.283, 2.715, 24.246], [2.528, 6.758, 13.01], [1.609, 2.791, 24.299], [1.711, 6.216, 24.178], [1.264, 0.799, 22.758], [5.278, 0.873, 18.506], [10.444, 7.834, 19.411], [8.114, 10.319, 15.593], [2.798, 2.88, 19.232], [10.372, 9.895, 22.165], [4.014, 7.835, 22.215], [6.446, 9.443, 21.033], [4.371, 4.071, 19.695], [6.298, 0.102, 24.504], [6.445, 7.855, 19.764], [5.528, 2.559, 20.502], [0.268, 2.544, 20.559], [0.839, 6.816, 17.678], [3.109, 7.305, 19.454], [7.688, 5.236, 17.508], [2.834, 0.012, 16.903], [8.046, 4.358, 23.612], [5.71, 9.431, 16.185], [6.577, 0.984, 22.2], [1.509, 7.394, 20.693], [0.658, 5.161, 12.481], [6.808, 2.797, 24.095], [9.439, 6.091, 23.624], [3.964, 0.986, 22.251], [4.165, 6.073, 24.136], [4.506, 9.784, 17.733], [2.84, 1.181, 23.897], [1.777, 8.82, 18.75], [4.887, 3.995, 17.796], [5.782, 10.058, 12.776], [8.932, 6.544, 16.51], [4.348, 7.985, 14.333], [6.033, 0.592, 14.595], [7.225, 1.879, 13.298], [2.059, 2.126, 16.558], [0.029, 5.503, 16.77], [1.824, 8.308, 15.027], [10.049, 1.265, 19.516], [9.76, 9.514, 11.817], [9.588, 4.542, 17.991], [3.483, 1.127, 11.625], [6.954, 3.972, 16.203], [4.572, 8.734, 19.448], [9.686, 0.135, 14.851], [7.537, 7.16, 13.382], [9.903, 9.216, 13.856], [3.668, 7.684, 17.284], [6.958, 7.478, 14.979], [7.185, 4.538, 19.306], [0.422, 7.766, 11.683], [1.962, 2.904, 12.393], [8.435, 7.062, 19.251]]}, "structure_after_r2SCAN": {"cell_angstrom": [10.5, 10.5, 30.0], "elements": "O O O Si O O O Si Si Si O O O O Si O O O O O O O O O O Si Si O O O Si Si O Si O O Si O O O Si Si Si O Si O O Si O O O O O O O O Si O Si O O Si Si O Si O Si Si O Si O O O Hf O O Hf O O Hf O O O Hf O O Hf Hf Hf O O Hf Hf O O O Hf Hf O O O O O O O Hf O Hf Hf Hf O O O O O O O Hf O O Hf O O Hf O Hf O O O Hf Hf O Hf O O O O O O O O Hf Hf O O O O O Ce O Ce Ge O Ge Ce O O O O Ge Ge O O O O O Ce O", "tags": "100111011010110110000010100110101110001000001010011100100010110000110111221221111112122221112211212222122111121212221111221121111111212112222121111111111111111111111111", "positions_angstrom": [[6.95, 6.007, 12.288], [8.244, 7.063, 5.496], [1.873, 1.411, 7.315], [4.73, 1.443, 10.41], [0.858, 2.711, 10.635], [2.287, 6.143, 10.457], [1.326, 9.439, 7.584], [6.419, 6.379, 10.794], [9.927, 2.72, 9.957], [7.905, 9.722, 8.791], [1.127, 1.857, 17.834], [9.821, 8.393, 6.774], [5.904, 7.928, 10.784], [2.542, 2.609, 14.307], [4.308, 3.884, 6.704], [5.639, 2.79, 10.422], [3.372, 3.777, 10.97], [9.495, 9.501, 9.121], [7.973, 9.884, 5.58], [5.726, 4.216, 5.981], [7.394, 2.097, 5.848], [3.8, 10.243, 7.809], [9.704, 1.041, 13.282], [7.485, 3.846, 7.897], [5.175, 5.463, 10.426], [7.238, 3.66, 6.284], [0.405, 1.994, 7.064], [1.356, 0.262, 12.097], [7.52, 6.036, 9.635], [1.698, 5.361, 8.051], [3.404, 7.957, 13.542], [2.68, 9.256, 8.432], [9.387, 3.617, 13.055], [2.735, 10.221, 11.499], [8.911, 1.924, 11.005], [7.784, 0.582, 7.91], [1.443, 4.853, 6.52], [3.001, 4.612, 6.01], [9.426, 6.244, 13.529], [8.394, 4.509, 5.506], [8.338, 4.94, 8.755], [3.43, 1.327, 7.705], [1.965, 6.646, 8.99], [0.536, 7.417, 9.047], [6.206, 9.47, 11.172], [4.382, 4.26, 8.308], [9.315, 4.203, 9.789], [0.031, 8.687, 8.177], [7.431, 8.528, 7.753], [2.437, 9.731, 9.973], [10.419, 8.968, 17.193], [8.235, 8.396, 12.196], [0.649, 3.451, 6.427], [0.347, 5.81, 5.717], [7.551, 9.877, 10.334], [4.195, 2.248, 6.617], [9.213, 5.822, 6.032], [9.158, 5.789, 7.659], [10.205, 4.883, 13.622], [9.852, 1.128, 6.184], [3.436, 9.056, 12.334], [5.928, 3.797, 15.846], [8.248, 0.815, 6.356], [3.086, 7.684, 8.371], [8.273, 8.459, 6.337], [10.147, 2.132, 8.46], [1.614, 6.402, 11.905], [4.594, 4.052, 9.948], [3.798, 1.894, 9.177], [8.71, 2.203, 12.628], [0.376, 4.623, 15.054], [5.254, 10.437, 10.226], [10.086, 1.031, 21.841], [6.163, 9.867, 22.542], [5.765, 6.268, 19.904], [4.889, 2.725, 23.74], [6.362, 6.188, 22.229], [11.065, 10.067, 19.745], [10.382, 7.934, 21.315], [1.98, 4.019, 19.068], [5.422, 5.149, 15.103], [9.002, 1.402, 19.072], [3.487, 5.281, 19.41], [3.782, 7.75, 23.486], [7.724, 9.318, 18.158], [1.994, 4.401, 22.046], [6.256, 2.654, 22.199], [8.716, 0.988, 23.378], [1.325, 6.397, 22.029], [0.939, 0.465, 15.596], [7.055, 6.897, 17.309], [8.584, 8.318, 16.662], [3.542, 4.404, 23.349], [4.343, 9.705, 23.934], [9.819, 3.958, 21.518], [8.139, 6.727, 21.127], [0.924, 2.599, 22.306], [7.219, 0.657, 19.525], [6.962, 8.136, 23.031], [7.811, 5.975, 23.727], [4.749, 4.308, 21.704], [7.277, 4.373, 21.822], [1.877, 4.322, 17.085], [9.676, 9.509, 23.34], [2.088, 8.345, 22.576], [5.579, 7.061, 15.681], [5.191, 2.389, 15.508], [1.789, 9.208, 16.41], [9.236, 5.238, 20.022], [8.937, 7.609, 22.901], [11.238, 5.641, 19.995], [10.085, 2.658, 23.859], [2.796, 6.584, 12.964], [2.411, 2.734, 23.912], [2.513, 6.159, 23.79], [2.066, 0.742, 22.371], [5.85, 0.717, 18.084], [11.169, 7.891, 19.047], [8.406, 10.342, 15.558], [3.668, 2.949, 18.628], [11.174, 9.838, 21.778], [4.816, 7.778, 21.828], [7.226, 9.396, 20.678], [5.301, 4.133, 19.412], [7.1, 0.045, 24.117], [7.18, 7.803, 19.448], [6.252, 2.462, 20.078], [1.081, 2.465, 20.219], [1.308, 6.822, 17.396], [3.896, 7.266, 19.261], [7.995, 5.017, 17.2], [3.308, 0.16, 16.487], [8.848, 4.301, 23.225], [5.809, 9.374, 15.897], [7.38, 0.926, 21.813], [2.229, 7.523, 20.301], [0.894, 5.024, 12.46], [7.61, 2.74, 23.708], [10.241, 6.034, 23.237], [4.766, 0.928, 21.864], [4.967, 6.016, 23.748], [4.751, 9.71, 17.574], [3.642, 1.124, 23.51], [2.604, 8.896, 18.237], [5.806, 4.262, 17.418], [6.168, 9.985, 12.691], [9.371, 6.337, 16.305], [4.901, 7.674, 13.95], [6.354, 0.524, 14.614], [7.248, 1.966, 13.238], [2.728, 2.267, 16.414], [0.43, 5.424, 16.706], [2.508, 8.424, 14.78], [10.722, 1.254, 19.192], [10.017, 9.452, 11.897], [9.911, 4.559, 18.032], [3.67, 1.114, 11.642], [7.56, 3.723, 15.72], [5.257, 8.752, 19.266], [9.965, 0.088, 14.791], [7.941, 7.069, 13.268], [10.205, 9.036, 14.005], [4.377, 7.455, 17.182], [7.474, 7.592, 14.858], [7.586, 4.631, 19.105], [0.667, 7.688, 11.773], [2.067, 2.813, 12.334], [9.188, 7.174, 18.885]]}, "run_times": ["melt and quench of 2 cells with the learned potential PET-MAD, 64 runs (168 atoms): 2,917 to 5,629 s each on 4 vCPUs (AMD EPYC, Intel Xeon).", "r²SCAN relaxation, 128 runs (168 atoms): 474 to 12,619 s each on 16 vCPUs (AMD EPYC, Intel Xeon).", "HSE06 single point, 4 runs (168 atoms): 518 to 1,249 s each on 16 vCPUs (AMD EPYC, Intel Xeon)."]}